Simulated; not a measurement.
{"formula": "MoCoGe", "space_group": "Pnma", "property": "orbital make-up of the electronic states", "method": {"name": "r²SCAN, with Löwdin's projections of the states", "program": "our DFT code", "known_error": "In our tests on 61 crystals, our DFT code and VASP agreed within 0.05 eV on a centre and 1 point on a share nine times in ten, but another choice of orbitals often changes a share by 10 to 60% of itself, and typically moves a centre by 0.1 eV, or by 0.3 for an early metal's d and 0.7 for a metal's p."}, "notes": ["Our DFT code projects the states on free atoms' orbitals, made orthogonal by Löwdin's method, and our own script averages over energy, so counts and shares are approximate.", "A shell's centre is the mean energy of the middle 80% of its filled states, over all its element's atoms, and its marks are the means around their 10% and 90% points. Its count includes its share of the bonds, so a formally empty shell has one too.", "Energies are from the Fermi level, and states are counted down to −12 eV, or −17 for Mo 4d, Ge 4s and Ge 4p. A shell may have gaps between its marks, so its centre is a mean and needn't be a level. Weight in a distant band can pull a mark far out, and the centre too.", "Densities of states are of both spins, and are converged to about 5%, except beside narrow peaks and in dips. Those at the Fermi level are averaged over about 0.1 eV, so beside a steep edge they take in its tail.", "The rest of the states lies in shells that aren't named, such as most elements' outer s, or in no orbital, as between the atoms. Most metals' empty p shells aren't projected on, so their neighbours' counts and shares take in part of that weight.", "The remaining notes are on the crystal's structure and ground state.", "r²SCAN puts the magnetic metals Cr, Fe and Co too low in energy beside many of their compounds, so one that has been made can seem unstable, most of all where that element is among its competing phases.", "r²SCAN can give a metal moments that are too large, or that the real one lacks, and can choose the wrong order."], "values": {"filled_shells": {"Mo 4d": {"electrons_per_atom": 5.4, "centre_eV": -2.76, "lower_mark_eV": -6.2, "upper_mark_eV": -0.5}, "Co 3d": {"electrons_per_atom": 7.9, "centre_eV": -2.09, "lower_mark_eV": -4.2, "upper_mark_eV": -0.7}, "Ge 4s": {"electrons_per_atom": 1.3, "centre_eV": -10.16, "lower_mark_eV": -11.3, "upper_mark_eV": -6.7}, "Ge 4p": {"electrons_per_atom": 3.0, "centre_eV": -4.39, "lower_mark_eV": -6.4, "upper_mark_eV": -2.1}}, "states_at_the_fermi_level_per_eV_per_atom": 0.47, "mean_states_per_eV_per_atom_in_ranges_from_the_fermi_level": {"−1.5 to 0 eV": 0.97, "−0.3 to 0 eV": 0.56, "0 to 0.3 eV": 0.7, "0 to 1.5 eV": 0.85}, "shares_at_the_fermi_level_percent": {"Mo 4d": 56, "Co 3d": 37, "Ge 4p": 4, "Ge 4s": 1, "the rest": 3}, "states_at_the_fermi_level_per_eV_per_atom_of_its_element": {"Mo 4d": 0.79, "Co 3d": 0.52, "Ge 4s": 0.014, "Ge 4p": 0.054}}, "structure": {"cell": {"a": 6.054, "b": 3.771, "c": 6.978}, "sites": [["Mo", "4c", 0.0218, 0.25, 0.1849], ["Co", "4c", 0.1439, 0.25, 0.561], ["Ge", "4c", 0.2653, 0.25, 0.8819]], "relaxed_in": "r²SCAN", "starting_structure": "a calculated one from the Open Quantum Materials Database"}, "ground_state": {"method": "r²SCAN", "program": "our DFT code", "energy_above_hull_meV_per_atom": 50, "magnetic_order": "ferromagnetic"}, "notes_on_the_results": {"notes": ["Within 1.5 eV of the Fermi level the density of states, per eV and atom and averaged over about 0.1 eV, is highest (1.39) at −1.15 eV. Within 1.5 eV of the Fermi level it is lowest (0.45) at −0.05 eV."]}, "run_times": {"this_property": ["Our DFT code, r²SCAN single point with density of states (12 atoms, 300 k-points, 1,870-point k-mesh for the density of states, spin-polarised): 81 s on 16 vCPUs (AMD EPYC)."]}}